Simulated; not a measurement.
{"formula": "AgSbO3", "space_group": "R-3", "property": "Seebeck coefficient against doping and temperature", "of": {"carriers": "electrons"}, "method": {"name": "Boltzmann equation at a constant relaxation time, on r²SCAN's bands with spin–orbit coupling", "program": "The DFT code and BoltzTraP2 26.3.1", "known_error": "In our tests on 18 doped crystals with gaps under 1 eV in r²SCAN, it missed 76 measured coefficients by 24 μV/K in the median, and nine in ten by under 100."}, "notes": ["BoltzTraP2 interpolated the bands from 277 k-points that symmetry leaves distinct, and misses further points near the edges by about 1 meV.", "Each mass is that of one parabolic band with as many electrons and the same conductivity or Seebeck coefficient. Those are of the electrons alone, and count the undoped crystal's own among them.", "The values without an axis are for grains of all orientations side by side.", "While one sign of carrier conducts, the coefficient depends on how the relaxation time changes with energy, and not on its length. The second set of values has scattering in proportion to the density of states, which in doped crystals missed measurements by more, nearly always falling short, and sometimes had the wrong sign.", "The highest power factor is sought among the dopings of 10¹⁷ to 10²¹ per cm³ that give the coefficient the carriers' own sign, and leave the Fermi level within 0.5 eV of the gap.", "Doping only moves the Fermi level in the static crystal's bands, which is crude at 10²¹ per cm³. Phonon drag and polarons are left out, and whether the crystal can be so doped or so heated isn't calculated.", "The remaining notes are on the crystal's structure and ground state.", "A real form can lie above another if it is made at high pressure or temperature. DFT can also misrank two forms, as r²SCAN puts rutile above anatase, and hcp Co above bcc.", "r²SCAN puts Cu's and Ag's filled d levels too high, so such a compound's gap is typically 0.8 to 1.5 eV too narrow, and can close."], "caution": "Some of these results are doubtful; see the notes after them.", "values": {"net_doping_per_cm3": [1e+18, 1e+19, 1e+20, 1e+21], "seebeck_coefficient_microvolt_per_K": {"300 K": [-320, -141, -38, null], "600 K": [-394, -220, -75, null], "900 K": [-279, -252, -107, null]}, "seebeck_coefficient_with_scattering_by_density_of_states_microvolt_per_K": {"300 K": [-271, -103, -20, null], "600 K": [-352, -173, -43, null], "900 K": [-278, -209, -66, null]}, "seebeck_coefficient_by_axis_microvolt_per_K": {"a": {"300 K": [-320, -141, -38, null], "600 K": [-397, -220, -75, null], "900 K": [-297, -254, -107, null]}, "c": {"300 K": [-320, -142, -38, null], "600 K": [-386, -220, -75, null], "900 K": [-241, -245, -107, null]}}, "conductivity_over_relaxation_time_1e18_per_ohm_m_s": {"300 K": [0.11, 1.0, 9.2, null], "600 K": [0.11, 1.0, 9.1, null], "900 K": [0.49, 1.1, 8.9, null]}, "conductivity_over_relaxation_time_by_axis_1e18_per_ohm_m_s": {"a": {"300 K": [0.11, 1.1, 9.5, null], "600 K": [0.12, 1.0, 9.3, null], "900 K": [0.5, 1.1, 9.2, null]}, "c": {"300 K": [0.099, 0.97, 8.6, null], "600 K": [0.1, 0.94, 8.5, null], "900 K": [0.48, 1.0, 8.4, null]}}, "undoped_seebeck_coefficient_microvolt_per_K": {"600 K": -400, "900 K": -275}, "undoped_seebeck_coefficient_with_scattering_by_density_of_states_microvolt_per_K": {"600 K": -456, "900 K": -288}, "undoped_seebeck_coefficient_by_axis_microvolt_per_K": {"a": {"600 K": -436, "900 K": -298}, "c": {"600 K": -328, "900 K": -229}}, "undoped_conductivity_over_relaxation_time_1e18_per_ohm_m_s": {"600 K": 0.035, "900 K": 0.45}, "undoped_conductivity_over_relaxation_time_by_axis_1e18_per_ohm_m_s": {"a": {"600 K": 0.036, "900 K": 0.45}, "c": {"600 K": 0.035, "900 K": 0.44}}, "undoped_carriers_of_each_sign_per_cm3": {"600 K": 3.2e+17, "900 K": 4.3e+18}, "fermi_level_above_the_conduction_band_bottom_eV": {"300 K": [-0.03, 0.05, 0.28, null], "600 K": [-0.11, 0.02, 0.27, null], "900 K": [-0.1, -0.02, 0.25, null]}, "conductivity_mass_in_electron_masses": {"300 K": [0.27, 0.27, 0.31, null], "600 K": [0.28, 0.28, 0.31, null], "900 K": [0.29, 0.29, 0.32, null]}, "seebeck_mass_in_electron_masses": {"300 K": [0.26, 0.26, 0.28, null], "600 K": [0.26, 0.26, 0.28, null], "900 K": [0.27, 0.27, 0.28, null]}, "highest_power_factor_over_relaxation_time_1e10_W_per_m_K2_s": {"300 K": 2.1, "600 K": 5.8, "900 K": 10}, "doping_at_that_power_factor_per_cm3": {"300 K": 1e+19, "600 K": 3e+19, "900 K": 7e+19}, "seebeck_coefficient_at_that_power_factor_microvolt_per_K": {"300 K": -131, "600 K": -132, "900 K": -132}, "gap_of_these_bands_eV": 0.63}, "structure": {"cell": {"a": 5.341, "c": 16.773}, "sites": [["Ag", "6c", 0, 0, 0.1392], ["Sb", "6c", 0, 0, 0.3371], ["O", "18f", 0.0068, 0.3883, 0.9333]], "relaxed_in": "r²SCAN", "starting_structure": "a calculated one from the Materials Project"}, "ground_state": {"method": "r²SCAN", "program": "dft", "energy_above_hull_meV_per_atom": 19, "magnetic_order": "none"}, "notes_on_the_results": {"notes": ["The undoped crystal's own electrons and holes change the coefficient by 10 μV/K or more up to 10¹⁸ per cm³ at 600 K and up to 10¹⁹ at 900 K, and the second set's often at heavier doping and lower temperature too. Those values hang on the gap, and on giving electrons and holes the same relaxation time. r²SCAN usually makes a gap too narrow. HSE06 gives these bands a gap of 1.79 eV.", "The bands have a gap of 0.63 eV, against a gap of 0.67 eV without spin–orbit coupling.", "Within 0.3 eV of their bottom, the conduction bands have minima at Γ (one valley).", "The undoped values hang on the gap, and the coefficient above all on the assumption that electrons and holes have the same relaxation time. At 300 K the gap is too wide for the sums to give them.", "A null Seebeck coefficient at one doping is where the Fermi level would lie over 0.5 eV beyond the gap, which wasn't calculated.", "The remaining notes are on the crystal's structure and ground state.", "The crystal lies 19 meV per atom above another structure of this formula, a measured one (COD 4336321) in space group Fd-3m."]}, "run_times": {"this_property": ["r²SCAN+SOC single point with band energies (10 atoms, 196 k-points, bands at 56 k-points): 3 s on one H100 GPU.", "r²SCAN+SOC single point with band energies, 2 runs (10 atoms, 196 k-points): 26 s (bands at 28 k-points) and 63 s (bands at 225 k-points) on 4 vCPUs (Intel Xeon 6975P-C).", "BoltzTraP2, band interpolation and Boltzmann transport (10 atoms, 7 bands, 277 irreducible k-points): 7 s on 4 vCPUs (AMD EPYC).", "BoltzTraP2, band interpolation and search for valleys (10 atoms, 7 bands, 277 irreducible k-points): 5 s on 4 vCPUs (AMD EPYC).", "Together these used 6.7 vCPU-minutes and 3 s of an H100."]}}